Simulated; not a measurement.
{"formula": "NiPt3", "space_group": "Pmm2", "property": "orbital make-up of the electronic states", "method": {"name": "r²SCAN, with Löwdin's projections of the states", "program": "our DFT code", "known_error": "In our tests on 61 crystals, our DFT code and VASP agreed within 0.05 eV on a centre and 1 point on a share nine times in ten, but another choice of orbitals often changes a share by 10 to 60% of itself, and typically moves a centre by 0.1 eV, or by 0.3 for an early metal's d and 0.7 for a metal's p."}, "notes": ["Our DFT code projects the states on free atoms' orbitals, made orthogonal by Löwdin's method, and our own script averages over energy, so counts and shares are approximate.", "A shell's centre is the mean energy of the middle 80% of its filled states, over all its element's atoms, and its marks are the means around their 10% and 90% points. Its count includes its share of the bonds, so a formally empty shell has one too.", "Energies are from the Fermi level, and states are counted down to −12 eV. A shell may have gaps between its marks, so its centre is a mean and needn't be a level. Weight in a distant band can pull a mark far out, and the centre too.", "Densities of states are of both spins, and are converged to about 5%, except beside narrow peaks and in dips. Those at the Fermi level are averaged over about 0.1 eV, so beside a steep edge they take in its tail.", "The rest of the states lies in shells that aren't named, such as most elements' outer s, or in no orbital, as between the atoms. Most metals' empty p shells aren't projected on, so their neighbours' counts and shares take in part of that weight.", "These states are calculated without spin–orbit coupling, which would split Pt 5d.", "The remaining notes are on the crystal's structure and ground state.", "r²SCAN can give a metal moments that are too large, or that the real one lacks, and can choose the wrong order."], "structure": {"cell": {"a": 2.722, "b": 4.574, "c": 4.665}, "sites": [["Ni", "1a", 0, 0, 0], ["Pt", "1b", 0, 0.5, 0.3409], ["Pt", "1c", 0.5, 0, 0.4915], ["Pt", "1d", 0.5, 0.5, 0.8431]], "relaxed_in": "r²SCAN", "starting_structure": "a calculated one from the Alexandria database"}, "values": {"filled_shells": {"Ni 3d": {"electrons_per_atom": 8.7, "centre_eV": -2.13, "lower_mark_eV": -4.2, "upper_mark_eV": -0.6}, "Pt 5d": {"electrons_per_atom": 9.0, "centre_eV": -3.5, "lower_mark_eV": -6.2, "upper_mark_eV": -0.7}}, "states_at_the_fermi_level_per_eV_per_atom": 1.12, "mean_states_per_eV_per_atom_in_ranges_from_the_fermi_level": {"−1.5 to 0 eV": 1.46, "−0.3 to 0 eV": 1.28, "0 to 0.3 eV": 0.91, "0 to 1.5 eV": 0.61}, "shares_at_the_fermi_level_percent": {"Pt 5d": 69, "Ni 3d": 23, "the rest": 8}, "states_at_the_fermi_level_per_eV_per_atom_of_its_element": {"Ni 3d": 1.04, "Pt 5d": 1.03}}, "ground_state": {"method": "r²SCAN", "program": "our DFT code", "energy_above_hull_meV_per_atom": 93, "magnetic_order": "ferromagnetic"}, "notes_on_the_results": {"notes": ["Within 1.5 eV of the Fermi level the density of states, per eV and atom and averaged over about 0.1 eV, is highest (1.72) at −0.95 eV. Within 1.5 eV of the Fermi level it is lowest (0.30) at the upper end of that range.", "The remaining notes are on the crystal's structure and ground state.", "Another structure of this formula, one built by analogy with a form of CoPt₃, in space group R-3m, lies 90 meV per atom below the crystal."]}, "run_times": {"this_property": ["Our DFT code, r²SCAN single point with density of states (4 atoms, 3,744 k-points, 4,704-point k-mesh for the density of states, spin-polarised): 6.5 min on 16 vCPUs (Intel Xeon)."]}}